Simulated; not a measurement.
{"formula": "LaNiAl5", "space_group": "P4/mmm", "property": "relaxed structure and formation energy", "method": {"name": "r²SCAN", "program": "dft", "known_error": "On alloys and other crystals with few anions or none in our tests, it missed measured formation enthalpies by 0.05 eV per atom and volumes by 1.5% on average. Its competing phases and elements may have used any of our builds. Put on one zero, their energies agreed within 0.13 meV per atom in nine of ten, but about one magnetic run in fifty ended in another state."}, "notes": ["A learned potential took the relaxation's first steps, and DFT finished it. No distortion of lower symmetry was looked for, except any that an order of spins or orbitals brings, so the crystal may be unstable against one.", "The hull is built from a list of measured and predicted phases of these elements, in the same method. Most of those were relaxed by a learned potential and then loosely by DFT, which in a few left the potential's cell as it was.", "In our tests the cohesive energies of 22 transition metals missed by 0.4 eV per atom on average, and a compound carries its elements' errors in proportion.", "The states at the Fermi level are averaged over about 0.1 eV.", "A label such as Al1 counts that element's sites, in the structure's order.", "The formation energy is relative to double hcp La, ferromagnetic fcc Ni and fcc Al.", "Our list of phases has no other structure of this formula, so none was compared."], "structure": {"cell": {"a": 4.299, "c": 7.019}, "sites": [["La", "1a", 0, 0, 0], ["Ni", "1b", 0, 0, 0.5], ["Al", "1c", 0.5, 0.5, 0], ["Al", "4i", 0, 0.5, 0.3141]], "relaxed_in": "r²SCAN", "before_relaxation": {"source": "a calculated one from the Open Quantum Materials Database", "space_group": "P4/mmm", "cell": {"a": 4.315, "c": 7.042}, "sites": [["La", "1a", 0, 0, 0], ["Ni", "1b", 0, 0, 0.5], ["Al", "1c", 0.5, 0.5, 0], ["Al", "4i", 0, 0.5, 0.3135]]}}, "values": {"formation_energy_eV_per_atom": -0.381, "energy_above_hull_meV_per_atom": 131, "cohesive_energy_eV_per_atom": 4.17, "band_gap_eV": 0.0, "states_at_fermi_level_per_eV_per_atom": 0.37, "unenhanced_sommerfeld_coefficient_mJ_per_K2_per_mol_of_atoms": 0.87, "density_g_per_cm3": 4.26, "volume_Å3_per_atom": 18.53, "magnetic_order": "none", "dimensions_of_bonding": 3, "is_polar": false, "nearest_neighbours_Å": {"Ni–Al": 2.51, "La–Al": 3.04}, "neighbours": {"La": "12 Al (4 at 3.04 and 8 at 3.08 Å)", "Ni": "8 Al at 2.51 Å [cube]", "Al1": "4 La at 3.04 Å and 8 Al at 3.08 Å [cuboctahedron]", "Al2": "2 Ni at 2.51 Å, 7 Al (1 at 2.61, 4 at 3.04 and 2 at 3.08 Å) and 2 La at 3.08 Å"}, "shortest_distances_of_other_pairs_Å": {"La–Ni": 3.51}, "lowest_mixture_of_other_formulas": [{"formula": "LaNiAl6", "space_group": "P4/mmm", "share_of_atoms": 0.571, "formation_energy_eV_per_atom": -0.458, "structure_is_from": "Alexandria"}, {"formula": "LaNi2Al5", "space_group": "Immm", "share_of_atoms": 0.286, "formation_energy_eV_per_atom": -0.636, "structure_is_from": "the Materials Project"}, {"formula": "LaAl3", "space_group": "P6_3/mmc", "share_of_atoms": 0.143, "formation_energy_eV_per_atom": -0.481, "structure_is_from": "the Materials Project"}], "energy_above_that_mixture_meV_per_atom": 131}, "notes_on_the_results": {"notes": ["No lower state came from starting with parallel or opposed spins."]}, "run_times": {"relaxation_and_ground_state": ["The learned potential PET-OMat, first guess at the structure, which DFT may not use (7 atoms): 8 s on 4 vCPUs (Intel Xeon).", "r²SCAN single point, 9 runs: from 8 s (7 atoms, 256 k-points, light settings) to 20 s (14 atoms, 128 k-points, spin-polarised, light settings) on 4 vCPUs (Intel Xeon), summing to 1.9 min.", "r²SCAN relaxation (7 atoms, 294 k-points, 5 steps): 14 s on 4 vCPUs (Intel Xeon).", "r²SCAN relaxation (7 atoms, 640 k-points, 5 steps): 11 s on 16 vCPUs (Intel Xeon).", "r²SCAN single point with band energies (7 atoms, 384 k-points, bands at 160 k-points): 15 s on 4 vCPUs (Intel Xeon).", "Together these used 13 vCPU-minutes."]}}